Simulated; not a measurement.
{"formula": "La2MgPt3Ga4", "space_group": "P-4m2", "property": "plasma frequency and Fermi velocity", "method": {"name": "r²SCAN", "program": "The DFT code and BoltzTraP2 26.3.1", "known_error": "In our tests on 28 metals, its plasma frequencies missed the measured ones by 13% in the median and were mostly too high, most of all in the magnets Fe and FeSn, at 1.7 and 2.6 times the measured."}, "notes": ["BoltzTraP2 interpolated the bands from 252 irreducible k-points. The sums over the Fermi surface are at 300 K, without spin–orbit coupling. The plasma frequency is Drude's, unscreened. All electrons are taken to have one mean free path λ, which isn't calculated. Correlations that make electrons heavier are left out."], "structure": {"cell": {"a": 4.301, "c": 10.858}, "sites": [["La", "2g", 0, 0.5, 0.2624], ["Mg", "1a", 0, 0, 0], ["Pt", "1b", 0.5, 0.5, 0], ["Pt", "2g", 0, 0.5, 0.6272], ["Ga", "1c", 0.5, 0.5, 0.5], ["Ga", "1d", 0, 0, 0.5], ["Ga", "2g", 0, 0.5, 0.8573]], "relaxed_in": "r²SCAN", "starting_structure": "a calculated one from the Alexandria database"}, "values": {"plasma_frequency_eV": 4.22, "rms_fermi_velocity_1e5_m_per_s": 4.97, "resistivity_times_mean_free_path_1e-16_ohm_m2": 14.7, "lowest_plasma_frequency_eV": 2.43, "highest_plasma_frequency_eV": 4.88, "resistivity_times_mean_free_path_along_best_axis_1e-16_ohm_m2": 11.2, "resistivity_times_mean_free_path_along_worst_axis_1e-16_ohm_m2": 40.7}, "ground_state": {"method": "r²SCAN", "program": "dft", "energy_above_hull_meV_per_atom": 40, "magnetic_order": "none"}, "notes_on_the_results": {"notes": ["The plasma frequency is 4.88 eV in the ab plane and 2.43 along c, with a root mean square of 4.22. On their own k-mesh, these sums have 0.55 states per eV and atom at the Fermi level.", "The resistivity times λ is 11.2 × 10⁻¹⁶ Ω m² in the ab plane and 40.7 along c, with a harmonic mean of 14.7."]}, "run_times": {"this_property": ["r²SCAN single point with band energies (10 atoms, 256 k-points, bands at 50 k-points): 28 s on 4 vCPUs (AMD EPYC).", "r²SCAN single point with band energies, 4 runs (10 atoms, 256 k-points): from 12 s (bands at 105 k-points) to 32 s (bands at 320 k-points) on 16 vCPUs (AMD EPYC), summing to 92 s.", "BoltzTraP2, band interpolation and Boltzmann transport, 3 runs (10 atoms, 9 bands): from 3 s (50 irreducible k-points) to 4 s (252 irreducible k-points) on 4 vCPUs (AMD EPYC), summing to 11 s.", "Together these used 27 vCPU-minutes."]}}